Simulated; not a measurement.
{"formula": "MnHfTaO6", "space_group": "P4_2nm", "property": "a calculation that gave no result", "of": {"calculation": "magnetocrystalline anisotropy", "settings": {"functional": "r2SCAN", "self-consistent": false}}, "method": {"name": "magnetocrystalline anisotropy, for the crystal as relaxed in r²SCAN+U (U = 1.7 eV on Mn)", "program": "dft"}, "notes": ["The remaining notes are on the crystal's structure and ground state.", "In our tests on oxides, the gap in r²SCAN with a U missed measured ones by 0.5 eV on average, and was about as often too wide as too narrow.", "r²SCAN+U can choose the wrong magnetic order, or give one to a crystal that really has none."], "structure": {"cell": {"a": 4.782, "c": 9.186}, "sites": [["Mn", "2a", 0, 0, 0], ["Hf", "2a", 0, 0, 0.3327], ["Ta", "2a", 0, 0, 0.6655], ["O", "4c", 0.1899, 0.1899, 0.5096], ["O", "4c", 0.1883, 0.1883, 0.8368], ["O", "4c", 0.1994, 0.1994, 0.1625]], "relaxed_in": "r²SCAN+U (U = 1.7 eV on Mn)", "starting_structure": "a calculated one from the Alexandria database"}, "ground_state": {"method": "r²SCAN+U", "program": "dft", "energy_above_hull_meV_per_atom": 39, "magnetic_order": "antiferromagnetic"}, "notes_on_the_results": {"notes": ["The anisotropy is not settled, since the spins' response to spin–orbit coupling comes out unstable. An unstable response may be the method's fault, or the calculated collinear order may be no minimum."]}, "run_times": {"this_calculation": ["r²SCAN single point with force-theorem magnetic anisotropy, stopped by an error, 3 runs (36 atoms, 45 k-points, spin-polarised): 2.5 to 3.8 min each on 16 vCPUs (AMD EPYC), summing to 9.6 min."]}}